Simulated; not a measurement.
{"formula": "Y2MgZn2", "space_group": "P4/mbm", "property": "Bader charges", "method": {"name": "r²SCAN, with Bader's analysis of the density", "program": "our DFT code", "known_error": "In our tests on over 100 crystals, our DFT code's and VASP's mean charges of an element differed by 0.01 e in the median, and by about 0.3 e at most, in perchlorates, where our DFT code's match a calculation with all the electrons."}, "notes": ["A Bader charge is not an oxidation state: in a salt it's usually smaller, and in an alloy it also counts how the atoms share the space.", "Our own script averages the atoms' charges, and gives any maximum of the density on a bond between two like atoms of a non-metal or metalloid to those atoms.", "Electrons between the atoms, as in an electride, count as an atom's unless the density has a maximum there."], "structure": {"cell": {"a": 7.694, "c": 3.931}, "sites": [["Y", "4g", 0.1695, 0.6695, 0], ["Mg", "2b", 0, 0, 0.5], ["Zn", "4h", 0.3753, 0.8753, 0.5]], "relaxed_in": "r²SCAN", "starting_structure": "a calculated one from the Alexandria database"}, "values": {"mean_charges_e": {"Y": 1.5, "Mg": 0.94, "Zn": -1.97}, "mean_basin_volumes_Å3": {"Y": 18.4, "Mg": 14.0, "Zn": 32.8}}, "ground_state": {"method": "r²SCAN", "program": "our DFT code", "energy_above_hull_meV_per_atom": 5, "magnetic_order": "none"}, "run_times": {"this_property": ["Our DFT code, r²SCAN single point with Bader charges (10 atoms, 400 k-points): 24 s on 4 vCPUs (AMD EPYC)."]}}